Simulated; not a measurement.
{"formula": "Pd3Au2Zn", "space_group": "Cmmm", "property": "optical response and colour of a metal", "method": {"name": "r²SCAN", "program": "dft", "known_error": "In our tests on 21 metals, its reflectance near 633 nm missed the measured one by 4 percentage points in the median, but by 19 to 28 in copper, TiN and AuAl₂, and in an earlier test by 38 in VN."}, "notes": ["The spectrum is that of independent particles, without local fields or spin–orbit coupling. The free electrons' damping isn't calculated, but taken as 0.1 eV. The transitions between bands are smeared by 0.1 eV, and their lifetimes, which would smooth peaks and dips, are left out.", "A reflectance is a flat surface's at normal incidence, and the colour is that of its mirror reflection in daylight. They and ε are means over polarisations. The film is free-standing and has that mean ε, and the sunlight is AM1.5G. The sphere is far smaller than the wavelength, and a value for a range is a mean over photon energy.", "r²SCAN puts the filled d bands of Au too high, so any transitions from them begin too low, in a true metal by some tenths of an eV.", "The lowest plasmon is taken as the first energy at which ε₁ rises through zero with an ε₂ under 2, or under 5 if that zero is sharp."], "values": {"unscreened_plasma_energy_of_free_electrons_eV": 5.59, "least_unscreened_plasma_energy_over_polarisations_eV": 5.37, "polarisation_of_plasmon_and_onset": "none, as they are those of the mean ε", "lowest_plasmon_eV": null, "interband_onset_eV": null, "reflectance_percent": {"450 nm": 53, "550 nm": 60, "633 nm": 64, "650 nm": 65}, "permittivity_at_633_nm": {"ε1": -9.3, "ε2": 18}, "interband_ε2": {"0.5 eV": 19, "0.75 eV": 25, "1 eV": 33, "1.25 eV": 36, "1.5 eV": 29, "2 eV": 17, "3 eV": 9.7, "5 eV": 4.6}, "plasmonic_quality_−ε1/ε2_at_633_nm": 0.51, "colour_CIELAB": {"L*": 82, "a*": 1, "b*": 6, "C*": 6}, "sunlight_absorbed_by_an_opaque_piece_percent": 36, "daylight_through_a_10_nm_film_percent": 28, "width_of_hyperbolic_range_eV": 0.0, "absorption_of_a_small_sphere_in_water_um2_per_um3": {"400 to 700 nm": 20, "700 to 1350 nm": 4.4}, "mean_interband_ε2_from_800_to_2500_nm": 29}, "structure": {"cell": {"a": 4.504, "b": 13.368, "c": 3.1}, "sites": [["Pd", "2a", 0, 0, 0], ["Pd", "4i", 0, 0.3483, 0], ["Au", "4j", 0, 0.1723, 0.5], ["Zn", "2c", 0.5, 0, 0.5]], "relaxed_in": "r²SCAN", "starting_structure": "a calculated one from the Alexandria database"}, "ground_state": {"method": "r²SCAN", "program": "dft", "energy_above_hull_meV_per_atom": 10, "magnetic_order": "none"}, "notes_on_the_results": {"notes": ["The free electrons' plasma energy is 5.59 eV (5.5 along a, 5.4 along b and 5.9 along c). The mean ε₁ first rises through zero at 5.09 eV, but with an ε₂ of 4.6 that is too damped to count as a plasmon. With such a loss a zero counts only if its width is under a fifth of its energy, and this one's width is 4.30 eV. The mean ε has no plasmon up to 24 eV.", "Up to 8 eV, the mean ε₂ of the transitions between bands has a local peak of 36 at 1.2 eV. It is already over 1 at 0.3 eV, the lowest energy that is looked at, so no onset is given.", "At 633 nm, depending on the polarisation, it reflects 62% along a, 63% along b and 67% along c, a contrast of 5 points.", "The absorption of a small sphere of it in water has no strong, clear peak between 0.5 and 5 eV, but rises to 76 μm² per μm³ by 5 eV. The sphere's plasmon needs ε₁ near −3.5 and a small ε₂.", "From 0.91 eV to 1.25 eV, ε₁ is negative for one polarisation and positive for another. But to count as hyperbolic it has to be larger in size than ε₂ in both, and no such range is 0.05 eV wide. Within that stretch it comes nearest at 1.04 eV, where ε is −12 + 39i along a, −9.0 + 37i along b and 8.6 + 34i along c."]}, "run_times": {"this_property": ["r²SCAN single point with independent-particle optics (6 atoms, 640 k-points, 44 empty bands): 29 min on 4 vCPUs (AMD EPYC)."]}}